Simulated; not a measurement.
{"formula": "SrCoPuO6", "space_group": "P-31c", "property": "band gap", "method": {"name": "HSE06, without phonons or spin–orbit coupling", "program": "dft", "known_error": "We have no test on such magnets, and in our tests on four magnetic dioxides of actinides HSE06 missed the measured gap by 0.3 eV on average."}, "notes": ["The least direct gap is taken within one spin.", "If this gap lies between the filled and the empty d levels of Co, HSE06 may overstate it, since in pyrite it sets such levels over 1 eV farther apart than GW does (Zhang and Jiang, 2021, Front. Chem. 9, 747972).", "Spin–orbit coupling, which is left out, splits a partly filled f shell, and may change this gap markedly.", "The remaining notes are on the crystal's structure and ground state.", "A partly filled 5f shell has several states in r²SCAN, and a calculation can end in one that is up to 0.1 eV per atom above the lowest, with another gap and another ranking of the magnetic orders.", "r²SCAN puts the filled 5f levels of plutonium too high and the empty ones too low, so the real gap may be much wider than r²SCAN's, as it was by 1.5 to 2 eV in our tests of three dioxides.", "r²SCAN+U can choose the wrong magnetic order, or give one to a crystal that really has none."], "caution": "The crystal's structure or ground state is in some doubt; see the notes after the results.", "structure": {"cell": {"a": 5.113, "c": 11.03}, "sites": [["Sr", "2b", 0, 0, 0], ["Co", "2c", "1/3", "2/3", 0.25], ["Pu", "2d", "2/3", "1/3", 0.25], ["O", "12i", 0.013, 0.372, 0.1513]], "relaxed_in": "r²SCAN+U (U = 2.3 eV on Co)", "starting_structure": "a calculated one from the Alexandria database"}, "values": {"band_gap_eV": 2.52, "gap_type": "indirect", "valence_top_at": "Γ", "conduction_bottom_at": "M", "least_direct_gap_eV": 2.57, "least_direct_gap_at": "Γ", "band_gap_with_spin_orbit_eV": null, "sizes_of_the_largest_moments_within_atomic_spheres_μB": {"Pu": 1.35, "O": 0.1}}, "ground_state": {"method": "r²SCAN+U", "program": "dft", "energy_above_hull_meV_per_atom": 75, "band_gap_eV": 1.39, "band_gap_with_spin_orbit_eV": 0.96, "magnetic_order": "ferromagnetic", "kind_of_order_is_decided_in_this_method": false}, "notes_on_the_results": {"notes": ["Both edges belong to the majority spin.", "HSE06 with spin–orbit coupling isn't set up here for magnets. The change that the coupling makes in r²SCAN+U would leave a gap of 2.10 eV, but what it does to this partly filled shell there needn't hold in HSE06.", "The remaining notes are on the crystal's structure and ground state.", "The ground state's moments on plutonium are the spins alone, without the orbital moments that spin–orbit coupling brings. The real moments on plutonium, and their order, may be quite different, or they may vanish.", "The magnetic order is undecided, since the lowest states are too close to rank with confidence."]}, "run_times": {"this_property": ["HSE06 single point, 2 runs (18 atoms, 32 k-points, spin-polarised): 48 to 59 s each on 16 vCPUs (AMD EPYC).", "PBEsol+U single point, 2 runs (18 atoms, 12 k-points, spin-polarised): 15 to 25 s each on 4 vCPUs (Intel Xeon).", "PBEsol+U search for the lowest filling of the orbitals (18 atoms, 12 k-points, spin-polarised, light settings): 3.4 min on 4 vCPUs (Intel Xeon).", "Together these used 45 vCPU-minutes."]}}